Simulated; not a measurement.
{"formula": "ScMg2Rh", "space_group": "Cmcm", "property": "relaxed structure and formation energy", "method": {"name": "r²SCAN", "program": "dft", "known_error": "On alloys and other crystals with few anions or none in our tests, it missed measured formation enthalpies by 0.05 eV per atom and volumes by 1.5% on average. Its competing phases and elements may have used any of our builds. Put on one zero, their energies agreed within 0.13 meV per atom in nine of ten, but about one magnetic run in fifty ended in another state."}, "notes": ["The hull is built from a list of measured and predicted phases of these elements, in the same method. Most of those were relaxed by a learned potential and then loosely by DFT, which in a few left the potential's cell as it was.", "In our tests the cohesive energies of 22 transition metals missed by 0.4 eV per atom on average, and a compound carries its elements' errors in proportion.", "The states at the Fermi level are averaged over about 0.1 eV.", "The formation energy is relative to hcp Sc (ferromagnetic in r²SCAN, unlike the real metal; the moments lower that metal by about 40 meV per Sc atom), hcp Mg and fcc Rh.", "Our list of phases has no other structure of this formula, so none was compared."], "values": {"formation_energy_eV_per_atom": -0.439, "energy_above_hull_meV_per_atom": 99, "cohesive_energy_eV_per_atom": 3.66, "band_gap_eV": 0.0, "states_at_fermi_level_per_eV_per_atom": 0.55, "unenhanced_sommerfeld_coefficient_mJ_per_K2_per_mol_of_atoms": 1.31, "density_g_per_cm3": 4.16, "volume_Å3_per_atom": 19.62, "magnetic_order": "none", "dimensions_of_bonding": 3, "is_polar": false, "nearest_neighbours_Å": {"Sc–Rh": 2.65, "Mg–Rh": 2.71}, "neighbours": {"Sc": "3 Rh (2 at 2.65 and 1 at 2.94 Å) and 10 Mg (2 at 3.17, 4 at 3.24 and 4 at 3.37 Å)", "Mg": "3 Rh (2 at 2.71 and 1 at 2.79 Å), 4 Mg (2 at 2.90, 1 at 2.99 and 1 at 3.26 Å) and 5 Sc (1 at 3.17, 2 at 3.24 and 2 at 3.37 Å)", "Rh": "3 Sc (2 at 2.65 and 1 at 2.94 Å) and 6 Mg (4 at 2.71 and 2 at 2.79 Å)"}, "shortest_distances_of_other_pairs_Å": {"Sc–Sc": 3.91, "Rh–Rh": 3.91}, "lowest_mixture_of_other_formulas": [{"formula": "ScRh", "space_group": "Pm-3m", "share_of_atoms": 0.5, "formation_energy_eV_per_atom": -1.075, "structure_is_from": "the Materials Project"}, {"formula": "Mg", "share_of_atoms": 0.5}], "energy_above_that_mixture_meV_per_atom": 99}, "structure": {"cell": {"a": 3.911, "b": 9.452, "c": 8.493}, "sites": [["Sc", "4c", 0, 0.0627, 0.25], ["Mg", "8f", 0, 0.3506, 0.0582], ["Rh", "4c", 0, 0.7518, 0.25]], "relaxed_in": "r²SCAN", "before_relaxation": {"source": "a calculated one from the Alexandria database", "space_group": "Cmcm", "cell": {"a": 3.989, "b": 9.346, "c": 8.523}, "sites": [["Sc", "4c", 0, 0.0596, 0.25], ["Mg", "8f", 0, 0.3501, 0.059], ["Rh", "4c", 0, 0.7514, 0.25]]}}, "notes_on_the_results": {"notes": ["DFT reaches this structure both by itself and after a learned potential has taken the relaxation's first steps. No distortion of lower symmetry was looked for, except any that an order of spins or orbitals brings, so the crystal may be unstable against one.", "No lower state came from starting with parallel or opposed spins."]}, "run_times": {"relaxation_and_ground_state": ["The learned potential PET-MAD, first guess at the structure, which DFT may not use (8 atoms): 15 s on 4 vCPUs (Intel Xeon).", "r²SCAN single point, 9 runs (8 atoms): from 7 s (300 k-points, light settings) to 34 s (240 k-points, spin-polarised, light settings) on 4 vCPUs (Intel Xeon), summing to 2.9 min.", "r²SCAN single point, 4 runs (16 atoms, spin-polarised, light settings): from 10 s (120 k-points) to 29 s (150 k-points) on 16 vCPUs (Intel Xeon), summing to 74 s.", "r²SCAN relaxation, 4 runs (8 atoms): from 9 s (240 k-points, 2 steps) to 32 s (576 k-points, 8 steps) on 16 vCPUs, summing to 65 s.", "r²SCAN relaxation (8 atoms, 120 k-points, 5 steps): 17 s on 4 vCPUs (Intel Xeon).", "r²SCAN single point with band energies (8 atoms, 320 k-points, bands at 238 k-points): 9 s on 16 vCPUs (Intel Xeon).", "Together these used 53 vCPU-minutes."]}}